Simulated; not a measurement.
{"formula": "Zr2Co", "space_group": "I4/mcm", "property": "relaxed structure and ground state", "method": {"name": "r²SCAN0", "program": "dft", "in_general": "The crystal is relaxed with density functional theory in a plane-wave PAW code, using r²SCAN0, a hybrid of r²SCAN with a quarter of exact exchange, with spin. DFT starts from a learned potential's guess (PET-MAD or PET-OMat) where that lies near the starting structure, and from the starting structure too where the guess goes far. A few collinear magnetic orders are tried wherever a moment survives, and the relaxation keeps the starting symmetry unless such an order lowers it. All this is at 0 K, for perfectly ordered crystals, without zero-point energy, spin–orbit coupling, a Hubbard U or long-range dispersion forces. Here r²SCAN relaxes each crystal first and searches its magnetic orders. r²SCAN0 then relaxes it again on a coarser k-mesh, and its energy is corrected to the usual mesh by the change that r²SCAN shows between the two. In HSE06, where we tested it, that leaves an error of about 2 meV per atom in an insulator, and up to 20 in a metal. Where both functionals give a crystal no moments and a gap of over 0.15 eV, and r²SCAN shows that the coarser mesh displaces its structure, that is corrected in the same way.", "caveats": ["In a magnetic alloy or element, r²SCAN0 has several states of the d orbitals, and one of lower symmetry may lie below this one. In our tests in HSE06 one did in four of eight such metals, by 0.04 to 0.21 eV per atom. Opposed spins can themselves lower the symmetry and reach such a state, so the difference between the two orders may be off by as much.", "The hcp Co that was compared keeps the crystal's symmetry. In our tests in HSE06, a state of its d orbitals with lower symmetry lay up to 0.11 eV per atom below that, though still above fcc Co."]}, "notes": ["In a magnetic alloy or element, r²SCAN0 has several states of the d orbitals, and one of lower symmetry may lie below this one. In our tests in HSE06 one did in four of eight such metals, by 0.04 to 0.21 eV per atom. Opposed spins can themselves lower the symmetry and reach such a state, so the difference between the two orders may be off by as much.", "r²SCAN0 began from r²SCAN's result, and ran on a coarser k-mesh. Its energy is corrected to the usual mesh by the change that r²SCAN shows between the two, which in a metal leaves it uncertain by 5 to 20 meV per atom.", "The hcp Co that was compared keeps the crystal's symmetry. In our tests in HSE06, a state of its d orbitals with lower symmetry lay up to 0.11 eV per atom below that, though still above fcc Co."], "caution": "Some of these results are doubtful; see the notes after them.", "values": {"volume_Å3_per_atom": 19.87, "density_g_per_cm3": 6.73, "formation_energy_eV_per_atom": -0.162, "band_gap_eV": 0.0, "magnetic_order": "ferrimagnetic", "net_spin_moment_μB_per_formula_unit": 0.0, "largest_atomic_spin_moment_μB": 1.83}, "structure": {"cell": {"a": 6.39, "c": 5.839}, "sites": [["Zr", "8h", 0.1741, 0.6741, 0], ["Co", "4a", 0, 0, 0.25]], "relaxed_in": "r²SCAN0", "starting_structure": "a measured one from the Crystallography Open Database", "before_relaxation": {"space_group": "I4/mcm", "cell": {"a": 6.364, "c": 5.518}, "sites": [["Zr", "8h", 0.1704, 0.6704, 0], ["Co", "4a", 0, 0, 0.25]]}}, "measured": ["Measured at an unlisted temperature: a = 6.364 Å and c = 5.518 Å (Havinga et al., Journal of the Less-Common Metals 27, 169, 1972; COD 1524514). The relaxed volume is 6.7% larger. In the measured cell, the relaxed fractional coordinates put every atom within 0.04 Å of its measured place."], "notes_on_the_results": {"notes": ["Relaxed Zr₂Co: space group I4/mcm, 6 atoms in the primitive cell, 19.87 Å³ per atom, 6.73 g/cm³", "Neighbours: Zr has 4 Co at 2.78 Å and 11 Zr at 3.15 to 3.67 Å. Co has 8 Zr at 2.78 Å and 2 Co at 2.92 Å.", "Formation energy: −0.162 eV per atom, from ω-Zr (space group P6/mmm; r²SCAN0 puts this form 18 meV per atom lower than hcp Zr) and hcp Co (space group P6_3/mmc, antiferromagnetic in the lowest state that our search found in r²SCAN0, unlike the real metal).", "Magnetism: ferrimagnetic, with no net moment. Its opposed Co moments are equal, as in an antiferromagnet, and it counts as ferrimagnetic only because the cell that was calculated lacks the symmetry that relates their sites in the structure above. Spins are opposed in all of the Co–Co pairs at 2.92 Å. The moments within atomic spheres, whose radii are about 0.4 of each atom's shortest bond and so grow with it, are Zr ±0.32, Co ±1.83 μB. r²SCAN searched the magnetic orders from ten collinear starts, and its best with opposed spins was then relaxed in r²SCAN0, as were parallel spins. In r²SCAN0 it lies 167 meV per Co below them, give or take 60 on these k-meshes. In r²SCAN itself, the best order with opposed spins lies 19.7 meV per Co below parallel spins.", "This order shifts atoms by up to 0.02 Å, which is averaged out in the structure above.", "r²SCAN had relaxed the crystal to 18.62 Å³ per atom.", "Band gap (r²SCAN0): none, so it is a metal."]}, "run_times": {"this_calculation": ["r²SCAN single point, 15 runs: from 6 s (6 atoms, 5×5×5 k-mesh, spin-polarised) to 33 s (12 atoms, 144 k-points, spin-polarised, light settings) on 4 vCPUs (AMD EPYC), summing to 4.1 min.", "r²SCAN single point, 5 runs (spin-polarised): from 15 s (24 atoms, 72 k-points, light settings) to 40 s (12 atoms, 360 k-points) on 16 vCPUs, summing to 2.1 min.", "r²SCAN relaxation, 2 runs (spin-polarised, 5 steps): 6 s (6 atoms, 7×7×7 k-mesh) and 15 s (12 atoms, 180 k-points) on 16 vCPUs (AMD EPYC).", "r²SCAN0 single point, 6 runs (spin-polarised): from 2.3 min (6 atoms, 6×6×6 k-mesh) to 26 min (12 atoms, 108 k-points) on 16 vCPUs, summing to 55 min.", "r²SCAN0 relaxation, 2 runs (spin-polarised, 6 steps): 7.1 min (6 atoms, 6×6×6 k-mesh) and 30 min (12 atoms, 108 k-points) on 16 vCPUs (AMD EPYC).", "Together these used 25 vCPU-hours."]}}